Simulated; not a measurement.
{"fragment": "SiCl4", "formula": "SiCl4", "face": "Rh(100)", "about": "Part of a network of reactions for the thermal atomic layer deposition of Rh on itself. The slab was cut from the crystal at rev-vdW-DF2's lattice (a = 3.811 Å), and is 7.6 Å thick, with its lowest 60% of atoms held. In rev-vdW-DF2 its surface energy is 14% above that of the lowest face that was tried, (111). In rev-vdW-DF2's tests of this slab with Cl, CO and an adatom, a finer k-mesh than the energies' moved an energy of adsorption by up to 0.01 eV (0.6%), a wider cell (where the site was the same) by 0.007 eV (0.4%), and more held layers by 0.02 eV (1.1%), where the percentages are of those energies' mean size.", "method": "Plane-wave PAW DFT. rev-vdW-DF2 made the structures and vibrations, from starts that learned potentials proposed, and r²SCAN+rVV10, optB88-vdW and RPBE are single points on those structures. optB88-vdW is close kin to rev-vdW-DF2, so their agreement shows little, and RPBE has no dispersion, so it binds large fragments too weakly. A star marks what is adsorbed. Each fragment is alone in its cell on a clean face, where a film that grows is crowded and rough. Energies are electronic, with no zero-point energy unless they say so. The slab is Rh80, with its lowest 48 atoms held, in a cell of 1.16 nm² by 27.5 Å, with a dipole correction. Its k-mesh is 2×2 shifted for structures and 3×3 for energies, which are extrapolated from a Gaussian smearing of 0.2 eV. Each energy had a search for lower electronic states. rev-vdW-DF2's also tested for a magnet, and the other methods have spin only where it found one. Free molecules and solids were relaxed in rev-vdW-DF2 too, in cells and meshes of their own, and each method has one cutoff for them and the slab. Atoms count as bonded within 1.22 times the sum of their covalent radii plus 0.1 Å, and hollows of different stacking aren't told apart. Wavenumbers are with the slab held still, so by the reduced mass the stretch of a bond to one of its atoms is too low, by up to about half where that atom is much the lighter.", "search": "The learned potential PET-MAD relaxed 112 starts, which were made by bringing the free molecule down onto the face, so a form that lies behind a barrier isn't among them. It then tried 96 changes to the lowest. Another learned potential relaxed 144 more starts. DFT relaxed 5 of the proposed structures.", "known_errors": ["Against 9 binding energies of H, O and small molecules on Ru, Rh and Ir, derived from measurements, the mean absolute error was 0.33 eV (29% of the mean size) in rev-vdW-DF2, 0.49 (43%) in r²SCAN+rVV10, 0.33 (29%) in optB88-vdW and 0.29 (25%) in RPBE. In rev-vdW-DF2, all of them were too strong. RPBE's error is mostly that of NH₃ and two alkanes, which it binds too weakly or not at all. In rev-vdW-DF2, 7 differences between them of over 0.2 eV (0.61 on average) were 25% off, and 100% had the right sign. So rev-vdW-DF2 missed our pass mark (0.2 eV and 25%, with differences under 50% off and 85% right in sign). Trends between faces are barely tested. No measured case had a halogen, a precursor or a large ligand, or was on Mo or a compound.", "A random 75 early fragments were searched again, about three times as hard and from another seed. In rev-vdW-DF2 that found a state over 0.1 eV lower (3% of a mean formation energy) in 6 of them, by at most 0.8 eV. The larger ones among them had had about 50 to 65 starts on PET-MAD, where later ones have 112."], "adsorption_energy_eV": {"reaction": "SiCl4(g) → SiCl4*", "rev-vdW-DF2": -0.62, "r²SCAN+rVV10": -0.86, "optB88-vdW": -0.71, "RPBE": 0.52, "range": "1.38 eV, 204% of their mean size (0.24 eV without RPBE)", "signs": "differ, but only by RPBE's"}, "formation_energy_eV": {"reaction": "4 HCl(g) + SiH4(g) → SiCl4* + 4 H2(g)", "rev-vdW-DF2": -3.77, "r²SCAN+rVV10": -4.18, "optB88-vdW": -3.97, "RPBE": -2.23, "range": "1.95 eV, 55% of their mean size (0.41 eV without RPBE)", "signs": "agree"}, "desorption": {"about": "Whole, by detailed balance with an ideal gas, assuming that every collision sticks with no barrier, on 15 sites a nm². It may react sooner. The adsorbate's atoms vibrate harmonically on a rigid slab, with imaginary modes and those under 50 cm⁻¹ raised to that, which understates the entropy of what is loosely bound.", "°C": [200, 300, 400], "rev-vdW-DF2_zero_point_change_on_adsorbing_eV": 0.01, "free_energy_of_adsorption_at_10_Pa_eV": {"rev-vdW-DF2": [0.55, 0.78, 1.01], "r²SCAN+rVV10": [0.31, 0.54, 0.77], "optB88-vdW": [0.46, 0.69, 0.92]}, "log10_rate_constant_per_s": {"rev-vdW-DF2": [9.7, 10.6, 11.3], "r²SCAN+rVV10": [7.1, 8.5, 9.4], "optB88-vdW": [8.7, 9.8, 10.6], "range": [2.6, 2.1, 1.9]}, "unbound_at_this_structure_or_too_weakly_bound_for_a_rate_in": ["RPBE"]}, "in_rev-vdW-DF2": {"bonded": "Cl to 1 Rh (×2)", "bonds_to_the_slab_Å": {"Cl1–Rh(s)": [2.63], "Cl3–Rh(s)": [2.63]}, "own_bonds_Å": {"Cl1–Si2": 2.06, "Si2–Cl3": 2.06, "Si2–Cl4": 2.03, "Si2–Cl5": 2.03}, "bader_charge_e": 0.01, "bader_charges_e": {"Cl1": -0.7, "Si2": 2.83, "Cl3": -0.7, "Cl4": -0.72, "Cl5": -0.71}, "work_function_eV": {"clean": 5.37, "with_it": 4.64}, "d_band_centre_of_the_bonded_atoms_when_clean_eV": -1.69, "largest_move_of_a_slab_atom_Å": 0.06, "wavenumbers_cm-1": "12 19 30 37 54 61 139 142 194 196 198 373 526 561 592", "poses_and_their_eV_above_it_on_the_structures_mesh": [["Cl to 1 Rh (×3)", 0.0], ["Cl to 1 Rh (×2)", 0.0]], "structure_Å": "Cl1 0.00 0.00 2.67; Si2 -1.67 0.89 3.49; Cl3 -3.34 0.00 2.67; Cl4 -1.67 2.88 3.10; Cl5 -1.67 0.55 5.50; Rh(s) -0.31 0.16 0.06; Rh(s) -3.04 0.15 0.06"}, "run_times": ["a search for a fragment's poses with the learned potential PET-MAD (85 atoms): 792 s on 16 vCPUs (Intel Xeon).", "relaxations with a learned potential, and not DFT (85 atoms): 16 s on one shared H100.", "rev-vdW-DF2 relaxation of a slab, 6 runs (80 to 85 atoms): 67 to 319 s each on 16 vCPUs (AMD EPYC, Intel Xeon).", "rev-vdW-DF2 single point on a slab, with a search for lower electronic states, 4 runs (80 to 85 atoms): 27 to 1,234 s each on 16 vCPUs (AMD EPYC, Intel Xeon).", "r²SCAN+rVV10 single point on a slab, with a search for lower electronic states, 2 runs (80 to 85 atoms): 194 to 301 s each on 16 vCPUs (AMD EPYC).", "optB88-vdW single point on a slab, with a search for lower electronic states, 2 runs (80 to 85 atoms): 53 to 204 s each on 16 vCPUs (AMD EPYC, Intel Xeon).", "RPBE single point on a slab, with a search for lower electronic states, 2 runs (80 to 85 atoms): 59 to 74 s each on 16 vCPUs (AMD EPYC).", "rev-vdW-DF2 force constants of an adsorbate by finite differences in the DFT code (85 atoms): 589 s on 16 vCPUs (AMD EPYC)."]}